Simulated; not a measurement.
{"formula": "Cs4VTe4", "space_group": "P4_2/nmc", "property": "magnetic ground state among collinear orders", "method": {"name": "r²SCAN+rVV10", "program": "dft", "known_error": "On insulators without a U in our tests, it told rightly whether a magnet has a net moment or is an antiferromagnet in 124 of 135, missed measured ordered moments by 0.4 μB on average, and gave an order to 9 of 22 that really have none. Its competing phases and elements may have used any of our builds. Put on one zero, their energies agreed within 0.13 meV per atom in nine of ten, but about one magnetic run in fifty ended in another state."}, "notes": ["The moments are spins alone, and a site's is that within a sphere whose radius is about 0.4 of its atom's shortest bond.", "The values with spin–orbit coupling rest on a further run, with no atom moved and the spins started along c. All the others leave it out.", "Without a U, the gap in r²SCAN+rVV10 of a compound with moments on an open d shell can be several times too narrow."], "caution": "Some of these results are doubtful; see the notes after them.", "values": {"magnetic_order": "ferromagnetic", "kind_of_order_is_decided_in_this_method": false, "net_moment_μB_per_formula_unit": 1.0, "magnetisation_T": 0.027, "site_moments_μB": {"V": 1.2, "Te": -0.04}, "with_spin_orbit": {"sizes_of_spin_moments_μB": {"V": 1.22}, "net_spin_moment_μB_per_formula_unit": 1.02}, "without_it_on_the_same_k_points": {"sizes_of_spin_moments_μB": {"V": 1.2}, "net_spin_moment_μB_per_formula_unit": 1.0}, "list_of_orders": [{"order": "spins opposed in none of the V–V pairs at 7.84 Å and half at 8.41 Å", "energy_meV_per_magnetic_atom": -0.2}, {"order": "parallel spins", "energy_meV_per_magnetic_atom": 0}, {"order": "spins opposed in all of the V–V pairs at 7.84 Å and half at 8.41 Å", "energy_meV_per_magnetic_atom": 0.2}, {"order": "spins opposed in none of the V–V pairs at 7.84 Å and all at 8.41 Å", "energy_meV_per_magnetic_atom": 0.7}]}, "structure": {"origin_choice": 2, "cell": {"a": 10.529, "c": 7.835}, "sites": [["Cs", "8g", 0.25, 0.0285, 0.5899], ["V", "2a", 0.75, 0.25, 0.75], ["Te", "8g", 0.25, 0.5438, 0.0741]], "relaxed_in": "r²SCAN+rVV10", "starting_structure": "a calculated one from the Alexandria database"}, "ground_state": {"method": "r²SCAN+rVV10", "program": "dft", "energy_above_hull_meV_per_atom": 11}, "notes_on_the_results": {"notes": ["By their coarse meshes of k-points, the list's energies can be several meV off.", "The magnetic order is undecided, since the lowest states are too close to rank with confidence. One of them has opposed spins and no net moment, and the values are for another. The spins lie 7.8 Å or more apart and hardly couple, so they would be paramagnetic at all but the lowest temperatures.", "No state is clearly lower than this one, of those found from five collinear starts. The list's distances and energies, per V, are from rougher runs with fewer k-points, on the structure relaxed from parallel spins. With the full k-points, and relaxed only where that promised a gain, the best other state lies 0.2 meV per V lower. That is so slight that parallel spins are shown by convention. The gap depends on the order: in r²SCAN+rVV10 and on the same k-points, another state, with opposed spins and no net moment, has a gap that is 0.13 eV wider. The list leaves out the state without moments, which lies at +560."]}}